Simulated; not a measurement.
{"formula": "K3NaMn2Cl9", "space_group": "P-3m1", "property": "orbital make-up of the electronic states", "method": {"name": "r²SCAN+U+rVV10 (U = 1.7 eV on Mn), with Löwdin's projections of the states", "program": "our DFT code", "known_error": "In our tests on eleven compounds of Cr to Ni, VASP's U, which acts on other orbitals than our DFT code's, gave the d states 1 to 9 points more of the valence edge, in one made the lowest empty state another band's, and moved the d states' centre up by up to 0.4 eV and the anion's p down by up to 0.6 in the five where those were compared, while another choice of orbitals often changes a share by 10 to 60% of itself."}, "notes": ["Our DFT code projects the states on free atoms' orbitals, made orthogonal by Löwdin's method, and our own script averages over energy, so counts and shares are approximate.", "A shell's centre is the mean energy of the middle 80% of its filled states, over all its element's atoms, and its marks are the means around their 10% and 90% points. Its count includes its share of the bonds, so a formally empty shell has one too.", "Energies are from the Fermi level, and states are counted down to −12 eV, or −17 for K 3p and Cl 3p. A shell may have gaps between its marks, so its centre is a mean and needn't be a level. Weight in a distant band can pull a mark far out, and the centre too.", "The U lowers the filled states of the shell that it acts on and raises the empty ones, so these figures depend on its size.", "Densities of states are of both spins, and are converged to about 5%, except beside narrow peaks and in dips. Those at the Fermi level are averaged over about 0.1 eV, so beside a steep edge they take in its tail.", "The empty d shell of K isn't projected on, though those of Ca, Sr and Ba are. So the other atoms' figures take in part of that weight, and can read up to about a fifth higher than they would beside one of those three.", "The rest of the states lies in shells that aren't named, such as most elements' outer s, or in no orbital, as between the atoms. Most metals' empty p shells aren't projected on, so their neighbours' counts and shares take in part of that weight.", "The remaining notes are on the crystal's structure and ground state.", "r²SCAN+U+rVV10 can choose the wrong magnetic order, or give one to a crystal that really has none."], "caution": "The crystal's structure or ground state is in some doubt; see the notes after the results.", "structure": {"cell": {"a": 7.042, "c": 8.731}, "sites": [["K", "1a", 0, 0, 0], ["K", "2d", "1/3", "2/3", 0.3476], ["Na", "1b", 0, 0, 0.5], ["Mn", "2d", "1/3", "2/3", 0.8341], ["Cl", "3e", 0.5, 0, 0], ["Cl", "6i", 0.1713, 0.8287, 0.6815]], "relaxed_in": "r²SCAN+U+rVV10 (U = 1.7 eV on Mn)", "starting_structure": "a calculated one from the Alexandria database"}, "values": {"filled_shells": {"K 3p": {"electrons_per_atom": 6.0, "centre_eV": -12.7, "lower_mark_eV": -12.8, "upper_mark_eV": -12.6}, "Mn 3d": {"electrons_per_atom": 5.1, "centre_eV": -3.78, "lower_mark_eV": -4.9, "upper_mark_eV": -1.5}, "Cl 3p": {"electrons_per_atom": 5.7, "centre_eV": -2.48, "lower_mark_eV": -4.3, "upper_mark_eV": -1.3}}, "states_at_the_fermi_level_per_eV_per_atom": 0.14, "mean_states_per_eV_per_atom_in_ranges_from_the_fermi_level": {"−1.5 to 0 eV": 0.41, "−0.3 to 0 eV": 0.086, "0 to 0.3 eV": 0.22, "0 to 1.5 eV": 0.044}, "shares_at_the_fermi_level_percent": {"Cl 3p": 63, "Mn 3d": 35, "the rest": 2}, "states_at_the_fermi_level_per_eV_per_atom_of_its_element": {"Mn 3d": 0.36, "Cl 3p": 0.14}}, "ground_state": {"method": "r²SCAN+U+rVV10", "program": "our DFT code", "energy_above_hull_meV_per_atom": 32, "magnetic_order": "ferromagnetic", "kind_of_order_is_decided_in_this_method": false}, "notes_on_the_results": {"notes": ["Within 1.5 eV of the Fermi level the density of states, per eV and atom and averaged over about 0.1 eV, is highest (1.41) at the lower end of that range. Within 1.5 eV of the Fermi level it is lowest (0.000) at the upper end of that range.", "The remaining notes are on the crystal's structure and ground state.", "The magnetic order is undecided, since the lowest states are too close to rank with confidence.", "The Mn ions lie on a symmetry axis and, by a rough count from the net moment, may have their d level partly filled, and no run started from a Jahn–Teller distortion that alternates from ion to ion. So r²SCAN+U+rVV10 could have missed a gap that needs such a distortion, or an order of the orbitals or charges.", "The electrons with a U may settle in several states, and this is the lowest that a search found in this cell.", "The ground state's Fermi level lies about 0.2 eV below a gap of about 3.1 eV, with 1 hole between them for every 15 atoms.", "The crystal comes out as a metal with its U, which suits insulators: a U favours moments, and an order of charges or orbitals that would open a gap can be missed."]}, "run_times": {"this_property": ["Our DFT code, r²SCAN+U+rVV10 single point with density of states (15 atoms, 144 k-points, 968-point k-mesh for the density of states, spin-polarised): 1.7 min on 16 vCPUs (Intel Xeon)."]}}